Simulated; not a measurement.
{"formula": "SrPt4Ag", "space_group": "F-43m", "property": "surface energy and work function", "of": {"face": "(1 1 0)", "terminations": ["2 Pt, with SrPt2Ag at 1.35 Å beneath it as cut", "SrPt2Ag, with 2 Pt at 1.35 Å beneath it as cut"]}, "method": {"name": "r²SCAN on a slab", "program": "dft", "known_error": "In our r²SCAN tests, work functions were 0.2 eV too low on average and up to 0.7 (37 faces of 16 crystals), and five elements' mean surface energies within 21% of measurement; compounds' are untested."}, "notes": ["The surface stress is rough: in our test on one face of a metal, it went from 0.8 to 1.9 N/m with the mesh and the thickness.", "The cut breaks 17.0 Pt–Ag (3.16 Å), 17.0 Sr–Pt (3.16 Å), 14.6 Pt–Pt (2.69 to 2.70 Å) and 4.9 Sr–Ag (3.30 Å) bonds per nm², for the two new faces together.", "The slab's two sides differ, so its energy and stress are their means, and any pair of numbers is in the order of the terminations.", "The slab is bare and stoichiometric. A learned potential (PET-OMat) chose its cut and starting positions, from which r²SCAN relaxed it, with its middle held. A reconstruction may have been missed, and no other thickness was tried.", "The values leave out spin–orbit coupling."], "values": {"mean_surface_energy_J_per_m2": 1.44, "work_function_eV": [4.77, 3.4], "mean_tensile_surface_stress_averaged_over_directions_N_per_m": 1.6, "outer_atoms_move_out_from_slab_middle_A": [{"Pt": -0.19}, {"Sr": 0.14, "Pt": -0.17, "Ag": -0.33}]}, "structure": {"cell": {"a": 7.628}, "sites": [["Sr", "4a", 0, 0, 0], ["Pt", "16e", 0.6246, 0.6246, 0.6246], ["Ag", "4c", 0.25, 0.25, 0.25]], "relaxed_in": "r²SCAN", "starting_structure": "a calculated one from the Alexandria database", "slab": {"atoms": 30, "thickness_A": 13.5, "surface_cell": {"a": 5.39, "b": 7.63, "gamma": 90.0}}}, "ground_state": {"method": "r²SCAN", "program": "dft", "energy_above_hull_meV_per_atom": 20, "magnetic_order": "none"}, "notes_on_the_results": {"notes": ["Another cut of this face gives 1.41 J/m²."]}, "run_times": {"this_property": ["The learned potential PET-OMat, first guess at the structure, which DFT may not use (6 atoms): 17 s on 4 vCPUs (AMD EPYC).", "The learned potential PET-OMat, screening and relaxations of candidate slabs, 3 runs (at most 112 atoms): from 43 s (1 face) to 3.0 min (7 faces) on 16 vCPUs, summing to 4.5 min.", "r²SCAN relaxation in a fixed cell, 6 runs (cell with vacuum): from 15 s (24 atoms, 49 k-points, 4 steps) to 94 s (48 atoms, 28 k-points, 5 steps) on 16 vCPUs (AMD EPYC), summing to 4.5 min.", "r²SCAN single point, 8 runs: from 18 s (24 atoms, 121 k-points, cell with vacuum) to 1.7 min (48 atoms, 66 k-points, cell with vacuum) on 16 vCPUs (AMD EPYC), summing to 7.3 min.", "r²SCAN single point, 3 runs (6 atoms): from 93 s (1,815 k-points) to 3.4 min (2,200 k-points) on 4 vCPUs (Intel Xeon), summing to 6.7 min.", "Together these used 4.8 vCPU-hours.", "These runs were for 6 cuts of its faces together."]}}